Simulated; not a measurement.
{"formula": "ZnInF5", "space_group": "C2/c", "property": "spin–orbit splittings at the band edges", "method": {"name": "r²SCAN with spin–orbit coupling", "program": "dft", "known_error": "In our tests on 11 semiconductors with no atom heavier than tellurium, r²SCAN's split-off energies were typically 5% under the measured ones (in Carrier and Wei, arXiv:cond-mat/0403409), while its gaps are usually too narrow, and its spin splittings have had only one test against measurement (Sakano et al., arXiv:1205.3005)."}, "notes": ["The bands, and so the gap, were made self-consistent with spin–orbit coupling, with no atom moved.", "The crystal has an inversion, which with time reversal keeps every level twofold, so no band's spins are split.", "The remaining notes are on the crystal's structure and ground state.", "The gap of a halide in r²SCAN is typically 25 to 35% too narrow, by our tests."], "values": {"r²SCAN_gap_without_the_coupling_eV": 4.02, "r²SCAN_gap_with_the_coupling_eV": 4.02, "valence_top_at": "Γ", "conduction_bottom_at": "Γ", "valence_spin_splitting_meV": 0, "valence_spin_splitting_coefficient_α_eV_Å": 0, "conduction_spin_splitting_meV": 0, "conduction_spin_splitting_coefficient_α_eV_Å": 0}, "structure": {"cell": {"a": 8.727, "b": 6.372, "c": 7.867, "beta": 116.87}, "sites": [["Zn", "4e", 0, 0.482, 0.25], ["In", "4a", 0, 0, 0], ["F", "4e", 0, 0.1262, 0.25], ["F", "8f", 0.0355, 0.3082, 0.9517], ["F", "8f", 0.2583, 0.0605, 0.6504]], "relaxed_in": "r²SCAN", "starting_structure": "a guess, made by putting other elements into a known structure and scaling its cell"}, "ground_state": {"method": "r²SCAN", "program": "dft", "energy_above_hull_meV_per_atom": 62, "magnetic_order": "none"}, "notes_on_the_results": {"notes": ["Without the coupling, neither edge is a threefold level that lies clear of the other bands, so no split-off energy is given."]}, "run_times": {"this_property": ["r²SCAN+SOC single point with band energies (14 atoms, 60 k-points, with a search for the band edges over many further k-points): 11 s on 16 vCPUs (AMD EPYC)."]}}